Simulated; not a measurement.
{"formula": "Au6In2Ga", "space_group": "P-3m1", "property": "Mössbauer parameters", "of": {"nucleus": "197Au"}, "method": {"name": "r²SCAN", "program": "dft", "known_error": "Those of linear gold(I) were 11 to 38% too small, and those of square-planar gold(III) up to 1.9 mm/s off, most of all where the measured one is near zero."}, "notes": ["Spin–orbit coupling is left out, which can move the gradients at and beside Au and In. In our tests it moved some heavy elements' by next to nothing, and Bi's in Bi₂Se₃ by over half."], "values": {"sites": {"Au": {"isomer_shift_mm_per_s": null, "quadrupole_splitting_mm_per_s": 3.05, "Vzz_1e21_V_per_m2": 27.2, "asymmetry": 0.59, "Vzz_axis": "along c"}}}, "structure": {"cell": {"a": 5.677, "c": 6.831}, "sites": [["Au", "6i", 0.1688, 0.8312, 0.2909], ["In", "2d", "1/3", "2/3", 0.687], ["Ga", "1a", 0, 0, 0]], "relaxed_in": "r²SCAN", "starting_structure": "a calculated one from the Alexandria database"}, "ground_state": {"method": "r²SCAN", "program": "dft", "energy_above_hull_meV_per_atom": 75, "magnetic_order": "none"}, "notes_on_the_results": {"notes": ["The parameters are for atoms at rest. Velocities are for the γ ray of 77.3 keV. The splitting has the sign of eQVzz, for the ground level's tabulated quadrupole moment Q of +547 mb (Stone, IAEA, INDC(NDS)-0833, 2021).", "At Au the isomer shift comes out as +1.55 mm/s.", "By Löwdin's projections in the DFT code, Au's d orbitals hold 9.68 electrons, and dxy + dx²−y² − (dxz + dyz)/2 − dz² is −0.03, with z along the axis of Vzz. These counts move charge from anions to cations, so they compare only between sites with like neighbours, and to about 0.03 electron. A positive imbalance makes Vzz more positive, but uneven p orbitals, which aren't counted, often outweigh it.", "The isomer shift is against a source in Pt, from the density at the nucleus by a straight line that is fitted to the measured shifts of 12 sites. It misses those by nearly a fifth of their range, so the shift isn't given as a value."]}, "run_times": {"this_property": ["r²SCAN single point with electric field gradients (9 atoms, 2,304 k-points): 2.3 min on 4 vCPUs (Intel Xeon).", "r²SCAN single point with electric field gradients on a coarser k-mesh as a check (9 atoms, 1,152 k-points): 45 s on 4 vCPUs (Intel Xeon).", "r²SCAN single point (9 atoms, 486 k-points): 27 s on 4 vCPUs (AMD EPYC).", "Together these used 14 vCPU-minutes."]}}